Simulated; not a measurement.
{"series": "Loss of NHEt from Si(NHEt)Z3 as a radical, in the gas", "what_changes": "the ligand Z, which stays", "about": "These values are gathered from the members' own records, and the series may have further members that aren't given here. A pair of members is compared in the methods that have both. The methods disagree on it if two put it in opposite orders, each by more than any stated margin, and it's otherwise too close to tell if one is within that margin. Signs are counted likewise. A percentage is null where the mean size is within the margin. Agreement between methods doesn't show that they're right.", "quantities": [{"quantity": "the reaction's enthalpy at 298 K, in kJ/mol", "methods_and_checks": ["Single points, in Gaussian bases, on PBE0-D3(BJ) structures, with shared vibrational and spin–orbit terms. CCSD(T) is in a triple-zeta basis, with MP2's correction to quadruple zeta. A member may never have been made. The check that follows covers only the members that are marked as within it. On 36 measured main-group bond enthalpies (nearly all to H, halogens or alkyls, and none of them to Ga or In), ωB97M-V is off by a mean of 10 kJ/mol (3.1%), and passes the marks that were set beforehand."], "members": [{"member": "SiH3(NHEt) (Z = H)", "ωB97M-V": 403.0, "PBE0-D3(BJ)": 380.4, "r²SCAN-D4": 366.5, "ωB97M(2)": 405.5, "CCSD(T)": 399.3}, {"member": "SiMe3(NHEt) (Z = Me)", "ωB97M-V": 430.9, "PBE0-D3(BJ)": 402.6, "r²SCAN-D4": 390.7, "ωB97M(2)": 430.8, "CCSD(T)": 425.8}, {"member": "SiF3(NHEt) (Z = F)", "ωB97M-V": 473.6, "PBE0-D3(BJ)": 448.5, "r²SCAN-D4": 436.1, "ωB97M(2)": 471.4, "CCSD(T)": 472.4}, {"member": "SiCl3(NHEt) (Z = Cl)", "ωB97M-V": 439.3, "PBE0-D3(BJ)": 413.5, "r²SCAN-D4": 399.1, "ωB97M(2)": 442.8, "CCSD(T)": 438.2}, {"member": "Si(NHEt)(NMe2)3 (Z = NMe2, dimethylamido)", "ωB97M-V": 447.3, "PBE0-D3(BJ)": 416.5, "r²SCAN-D4": 400.7, "ωB97M(2)": 444.6, "CCSD(T)": 441.0}, {"member": "Si(NHEt)(OMe)3 (Z = OMe, methoxo)", "ωB97M-V": 461.9, "PBE0-D3(BJ)": 433.7, "r²SCAN-D4": 419.4, "ωB97M(2)": 459.7, "CCSD(T)": 458.2}], "agreement": {"margin": 4.0, "all methods": {"on_each_member's_sign": {"agree": 6, "disagree": 0}, "on_each_pair's_order": {"agree": 14, "disagree": 0, "too_close_to_tell": 1}}, "PBE0-D3(BJ) against ωB97M-V": {"on_each_member's_sign": {"agree": 6, "disagree": 0}, "on_each_pair's_order": {"agree": 14, "disagree": 0, "too_close_to_tell": 1}, "mean_difference": -26.8, "mean_absolute_difference_as_percent_of_the_mean_size": 6.1, "mean_absolute_difference_in_changes_between_members_as_percent_of_their_mean_size": 11.7}, "r²SCAN-D4 against ωB97M-V": {"on_each_member's_sign": {"agree": 6, "disagree": 0}, "on_each_pair's_order": {"agree": 14, "disagree": 0, "too_close_to_tell": 1}, "mean_difference": -40.6, "mean_absolute_difference_as_percent_of_the_mean_size": 9.2, "mean_absolute_difference_in_changes_between_members_as_percent_of_their_mean_size": 14.4}, "ωB97M(2) against ωB97M-V": {"on_each_member's_sign": {"agree": 6, "disagree": 0}, "on_each_pair's_order": {"agree": 14, "disagree": 0, "too_close_to_tell": 1}, "mean_difference": -0.2, "mean_absolute_difference_as_percent_of_the_mean_size": 0.5, "mean_absolute_difference_in_changes_between_members_as_percent_of_their_mean_size": 10.4}, "CCSD(T) against ωB97M-V": {"on_each_member's_sign": {"agree": 6, "disagree": 0}, "on_each_pair's_order": {"agree": 14, "disagree": 0, "too_close_to_tell": 1}, "mean_difference": -3.52, "mean_absolute_difference_as_percent_of_the_mean_size": 0.8, "mean_absolute_difference_in_changes_between_members_as_percent_of_their_mean_size": 8.3}}}, {"quantity": "the length of the bond that breaks, in Å", "methods_and_checks": ["Relaxed in PBE0-D3(BJ), in the DFT code. On 33 measured gas-phase bond lengths, PBE0-D3(BJ) is off by a mean of 0.009 Å (0.5%), and passes the marks that were set beforehand."], "members": [{"member": "SiH3(NHEt) (Z = H)", "PBE0-D3(BJ)": 1.715}, {"member": "SiMe3(NHEt) (Z = Me)", "PBE0-D3(BJ)": 1.725}, {"member": "SiF3(NHEt) (Z = F)", "PBE0-D3(BJ)": 1.669}, {"member": "SiCl3(NHEt) (Z = Cl)", "PBE0-D3(BJ)": 1.676}, {"member": "Si(NHEt)(NMe2)3 (Z = NMe2, dimethylamido)", "PBE0-D3(BJ)": 1.716}, {"member": "Si(NHEt)(OMe)3 (Z = OMe, methoxo)", "PBE0-D3(BJ)": 1.695}]}]}